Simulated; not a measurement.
{"material": "amorphous Sc₀.₇Al₀.₃O₀.₉₁N₀.₃₉ on GaN", "family": "amorphous insulators on GaN and silicon carbide", "design": {"channel": "GaN", "host": "Sc", "guest": "Al", "share": 0.3, "nitrogen": 0.3}, "what": "band alignment of amorphous Sc₀.₇Al₀.₃O₀.₉₁N₀.₃₉ on GaN(0001)", "method": "The line-up is the mean of 10 stacks in r²SCAN, and the insulator's edges are the median of 6 vibrating cells in dielectric-dependent PBE0. All were quenched with the learned potential PET-MAD. The channel's edges are HSE06's, with spin–orbit coupling. The code is our DFT code, but for the channel's lattice and spin–orbit shift and the permittivity, which are VASP's. The interfaces are abrupt, with no interlayer. A stack has a gap if r²SCAN gives it over 0.3 eV at its one k-point. The others are averaged in, and the barriers are unsound if they are the majority. The optical permittivity is from r²SCAN in VASP.", "check_against_measurements": {"summary": "Barriers for holes were compared with 18 photoemission values from three groups, mostly of simple oxides on GaN. A change of insulator within one group's values was 0.63 eV off, against 1.03 eV for predicting no change, but among the metal oxides alone it was hardly better than predicting no change. Barriers for electrons failed the same check (1.6 eV off, no better than no change), and oxynitrides, the interface's own dipole and the other properties are unchecked.", "properties": {"barrier for holes": {"bar": "missed, with an error in a change of 0.63 eV, where 0.5 was allowed and predicting no change gives 1.03", "least_change_taken_as_resolved": "0.65 eV"}}, "failed": {"barrier for electrons": "an error in a change of 1.63 eV, against a bar of 0.50 and 1.60 for predicting no change"}}, "known_limit": "Against 12 measured cases on GaN and SiC, ten of this method's conduction edges were within about 0.8 eV, as often high as low. MgO's was about 3 eV too low, and that of an oxide of Al and Ti 1.5 eV too high. So a change in the barrier for electrons between insulators was no better than predicting none.", "caveats": ["By our own rule, a cell is partly crystallised if its cations' strongest Bragg peak is over half a perfect crystal's. Glassy ones have 0.15 to 0.4 of it, and some lie between.", "The hybrid's gaps of these glasses can miss those of real films by about 2 eV either way. Silica's is 9.9 eV against a measured 8.9 (Afanas'ev and Stesmans, 2000), and MgO's barriers on GaN are 2.3 eV for holes and 0.1 for electrons, against a measured 1.2 and 2.8 (Supardan and colleagues, 2019)."], "percent_of_stacks_with_a_gap": 100.0, "channel_gap_ev": 3.154, "values": {"electron_barrier_ev": 1.271, "hole_barrier_ev": -0.052, "insulator_gap_ev": 4.372}, "standard_errors_of_sampling": {"electron_barrier_ev": 0.169, "hole_barrier_ev": 0.096, "insulator_gap_ev": 0.188}, "partly_crystallised_but_counted_with_the_rest": {"stacks": "1 of 10", "cells_of_the_glass": "0 of 6"}, "definitions": "The barrier for holes is the channel's valence edge less the insulator's, and that for electrons is the insulator's conduction edge less the channel's. By our own rule, the glass's valence edge passes over one filled level for every 20 anions, which in oxides usually puts it 0.2 to 0.7 eV under the highest, and with nitrogen can put it further. Its conduction edge passes over up to as many empty levels that are spread over fewer than ten atoms.", "run_times": ["r²SCAN and HSE06 on the channel's crystal in our DFT code (4 atoms): 11 s on 16 vCPUs (Intel Xeon).", "melt, quench and vibrations of the glass with PET-MAD, 6 runs (115 atoms): 3,488 to 3,741 s each on 4 vCPUs (AMD EPYC).", "r²SCAN relaxation of the glass in our DFT code, 6 runs (115 atoms): 104 to 946 s each on 16 vCPUs (AMD EPYC, Intel Xeon).", "levels of the glass in our DFT code, once with HSE06 and twice with dielectric-dependent PBE0, 6 runs (115 atoms): 232 to 732 s each on 16 vCPUs (AMD EPYC, Intel Xeon).", "melt and quench of the insulator on the channel with PET-MAD, 10 runs (298 atoms): 1,463 to 2,697 s each on 16 vCPUs (AMD EPYC).", "r²SCAN relaxation of the stack in our DFT code, 10 runs (388 atoms): 318 to 894 s each on 16 vCPUs (AMD EPYC, Intel Xeon)."]}